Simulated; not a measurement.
{"formula": "Y2Cu(SO4)2(TeO3)2", "space_group": "P-1", "property": "orbital make-up of the electronic states", "method": {"name": "r²SCAN, with Löwdin's projections of the states", "program": "our DFT code", "known_error": "In our tests on 61 crystals, our DFT code and VASP agreed within 0.05 eV on a centre and 1 point on a share nine times in ten, but another choice of orbitals often changes a share by 10 to 60% of itself, and typically moves a centre by 0.1 eV, or by 0.3 for an early metal's d and 0.7 for a metal's p."}, "notes": ["Our DFT code projects the states on free atoms' orbitals, made orthogonal by Löwdin's method, and our own script averages over energy, so counts and shares are approximate.", "A shell's centre is the mean energy of the middle 80% of its filled states, over all its element's atoms, and its marks are the means around their 10% and 90% points. Its count includes its share of the bonds, so a formally empty shell has one too.", "What a shell has below the lowest energy that is counted, as in the 2s bands of N, O and F, is left out, so its count can be short.", "Energies are from the valence-band top, and states are counted down to −12 eV, or −17 for Te 5s. A shell may have gaps between its marks, so its centre is a mean and needn't be a level. Weight in a distant band can pull a mark far out, and the centre too.", "The shares of the highest filled and the lowest empty state are means over any states that are degenerate with them. Those within 0.3 eV can differ, since a flatter band nearby can outweigh that state.", "The rest of the states lies in shells that aren't named, such as most elements' outer s, or in no orbital, as between the atoms. Most metals' empty p shells aren't projected on, so their neighbours' counts and shares take in part of that weight.", "The d shell of Y is wide enough to take in part of the neighbours' states, so its weight in the filled states can be too high.", "These states are calculated without spin–orbit coupling, which would split Te 5p.", "The remaining notes are on the crystal's structure and ground state.", "r²SCAN can choose the wrong magnetic order, or give one to a crystal that really has none."], "caution": "The crystal's structure or ground state is in some doubt; see the notes after the results.", "values": {"filled_shells": {"Y 4d": {"electrons_per_atom": 1.1, "centre_eV": -4.33, "lower_mark_eV": -8.2, "upper_mark_eV": -1.9}, "Cu 3d": {"electrons_per_atom": 9.2, "centre_eV": -1.9, "lower_mark_eV": -4.6, "upper_mark_eV": -0.4}, "Te 5s": {"electrons_per_atom": 1.4, "centre_eV": -8.6, "lower_mark_eV": -10.5, "upper_mark_eV": -1.7}, "Te 5p": {"electrons_per_atom": 1.9, "centre_eV": -4.76, "lower_mark_eV": -6.4, "upper_mark_eV": -1.6}, "S 3p": {"electrons_per_atom": 1.2, "centre_eV": -7.3, "lower_mark_eV": -7.9, "upper_mark_eV": -5.2}, "O 2p": {"electrons_per_atom": 4.9, "centre_eV": -3.68, "lower_mark_eV": -7.4, "upper_mark_eV": -1.5}}, "shares_within_0.3_eV_of_the_valence_band_top_percent": {"Cu 3d": 69, "O 2p": 26, "Y 4d": 1, "S 3p": 1, "the rest": 4}, "shares_within_0.3_eV_of_the_conduction_band_bottom_percent": {"Cu 3d": 63, "O 2p": 29, "Te 5p": 2, "Y 4d": 1, "the rest": 5}, "shares_of_the_highest_filled_state_percent": {"Cu 3d": 68, "O 2p": 26, "Y 4d": 1, "the rest": 4}, "shares_of_the_lowest_empty_state_percent": {"Cu 3d": 64, "O 2p": 28, "Te 5p": 2, "Y 4d": 1, "the rest": 5}}, "structure": {"cell": {"a": 5.163, "b": 7.848, "c": 8.132, "alpha": 62.34, "beta": 74.1, "gamma": 85.29}, "sites": [["Y", "2i", 0.0677, 0.2505, 0.5206], ["Cu", "1a", 0, 0, 0], ["Te", "2i", 0.4923, 0.728, 0.1528], ["S", "2i", 0.2565, 0.7461, 0.7507], ["O", "2i", 0.147, 0.5843, 0.7393], ["O", "2i", 0.1412, 0.7438, 0.9368], ["O", "2i", 0.1772, 0.9212, 0.5934], ["O", "2i", 0.2527, 0.928, 0.1562], ["O", "2i", 0.2539, 0.5602, 0.3885], ["O", "2i", 0.2707, 0.1863, 0.7568], ["O", "2i", 0.4477, 0.2607, 0.2861]], "relaxed_in": "r²SCAN", "starting_structure": "a measured one from the Crystallography Open Database"}, "ground_state": {"method": "r²SCAN", "program": "our DFT code", "energy_above_hull_meV_per_atom": 0, "magnetic_order": "antiferromagnetic"}, "notes_on_the_results": {"notes": ["The remaining notes are on the crystal's structure and ground state.", "Without a U, the gap in r²SCAN of a compound with moments on an open d shell can be several times too narrow."]}, "run_times": {"this_property": ["Our DFT code, r²SCAN single point with density of states (42 atoms, 48 k-points, 384-point k-mesh for the density of states, spin-polarised): 3.5 min on 16 vCPUs (AMD EPYC)."]}}